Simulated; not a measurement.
{"material": "NbB on BeTe(110)", "family": "metallic compounds on III–V and II–VI semiconductors", "design": {"semiconductor": "BeTe", "face": "(110)", "contact": "NbB"}, "name": "NbB on BeTe(110)", "semiconductor": "BeTe", "semiconductor_face": "(110)", "contact": "NbB", "contact_structure": "relaxed from COD 1511254", "contact_space_group": "Cmcm", "spin": "none, so any magnetic order is left out", "terminating_element": null, "segregated_element": null, "method": "Periodic cells of alternating semiconductor and contact, each with two interfaces and its own orientation of the contact, which takes the strain. The learned potential PET-MAD chose each cell's endings and arrangement. Our DFT code then relaxed all but the semiconductor's middle in r²SCAN (PAW, 480 eV). A barrier joins r²SCAN's Fermi level to the bulk's HSE06 band edges through the electrostatic potential in that middle, with spin–orbit coupling in the valence edge. It and the interface energy are means of the cell's two interfaces. The interface energy is against the bulk semiconductor and the strained contact, whose strain energy is the learned potential's, at the chemical potentials given, which are in the middle of any range that is left free, and against the pure element for any added atoms. That with no reservoir has each cell at the potentials that favour it least, of those that the two crystals allow. A relaxation has settled once its forces are under 0.12 eV/Å and the next step promises under 0.03 eV, or once they are under 0.35 eV/Å and two steps have gained under 0.03 eV.", "check_against_measurements": {"summary": "This method failed its comparison with measurements on such contacts. Against 47 published barriers of cleanly laid contacts on III–V crystals, nearly all pure metals and two on an antimony-covered face, it was 0.30 eV off (root mean square), and 0.19 eV too low on average. The difference between two contacts on one crystal was 0.22 eV off, which is worse than the 0.17 eV of predicting none, though the difference between two semiconductors under one metal did beat that. These compounds, the ordered alloys and interface energies are unchecked. So these values are this method's, and aren't known to be a real contact's.", "properties": {}}, "notes": ["every interface is clean and at 0 K; the search lets the outer 3 to 4 Å of each crystal mix, which for a reactive metal can take up most or all of the contact, as that may be only 11 Å thick", "the search is short and can miss the lowest arrangement, and the barriers have no image lowering or band bending", "the k-mesh is shifted to leave out the zone's centre, so states at a band's very edge aren't sampled; a negative barrier means that the Fermi level lies in the band, and its size is rough", "VASP supplied the band edges' small steps from the k-mesh to the true extrema, and the spin–orbit shift", "the comparison with measurements above has no II–VI crystal; in a separate one, electron barriers on ZnS, ZnTe and CdTe were nearly 0.4 eV too low"], "caution": "Some of these results are doubtful; see the notes after them.", "electron_barrier_eV": 1.68, "hole_barrier_eV": 0.73, "hse06_band_gap_eV": 2.41, "interface_energy_J_per_m2": 1.63, "interface_energy_with_no_reservoir_J_per_m2": 2.31, "values_are": "means over the cells", "cells_without_a_result": 0, "barrier_standard_error_eV": 0.1, "barrier_standard_error_is": "from these cells' scatter", "chemical_potentials_against_the_elements_eV": {"Be": -0.47, "Te": -0.47, "Nb": -0.85, "B": -0.85}, "cells": [{"contact_face": "(110)", "contact_strains_percent": [3.2, -1.1], "area_angstrom2": 45.3, "formula": "B24Be24Nb30Te30", "electron_barrier_eV": 1.67, "hole_barrier_eV": 0.73, "interface_energy_J_per_m2": 1.68, "k_mesh": [6, 4, 1], "largest_force_eV_per_angstrom": 0.108, "relaxation_settled": true, "thickest_mixed_layer_angstrom": 0.0, "contact_atoms": 54, "contact_atoms_over_3.6_angstrom_from_the_semiconductors": 42, "structure_from_the_learned_potential": {"lattice_angstrom": [[0.0, 5.66, 0.0], [-8.005, 0.0, 0.0], [3.47, -2.039, 47.03]], "species": ["Nb", "Nb", "Nb", "B", "B", "B", "B", "B", "B", "Nb", "Nb", "Nb", "Nb", "Nb", "Nb", "Te", "Te", "Te", "Te", "Te", "Be", "Be", "Te", "Be", "Te", "Be", "Be", "Be", "Te", "Te", "Te", "Te", "Be", "Be", "Te", "Te", "Be", "Be", "Te", "Te", "Be", "Be", "Te", "Te", "Be", "Be", "Te", "Te", "Be", "Be", "Te", "Te", "Be", "Be", "Te", "Te", "Be", "Be", "Te", "Te", "Be", "Be", "Be", "Be", "Te", "Te", "Te", "Te", "Te", "Nb", "Nb", "Nb", "Nb", "Nb", "Nb", "B", "B", "B", "B", "B", "B", "Nb", "Nb", "Nb", "Nb", "Nb", "Nb", "B", "B", "B", "B", "B", "B", "Nb", "Nb", "Nb", "Nb", "Nb", "Nb", "B", "B", "B", "B", "B", "B", "Nb", "Nb", "Nb"], "cartesian_positions_angstrom": [[-4.869, -0.029, -21.022], [0.469, 3.745, -21.022], [-2.2, 1.858, -21.024], [-0.824, 5.577, -20.141], [-6.16, 1.803, -20.138], [-3.493, 3.688, -20.139], [-6.937, 0.066, -19.754], [-1.601, 3.838, -19.756], [-4.27, 1.954, -19.754], [-5.54, 3.755, -18.938], [-2.872, -0.018, -18.945], [-0.203, 1.869, -18.942], [-0.209, 4.705, -18.047], [-5.542, 0.926, -18.046], [-2.873, 2.813, -18.046], [-6.032, 4.439, -16.182], [-3.355, 0.65, -16.19], [-0.685, 2.552, -16.186], [-4.004, 4.352, -12.163], [-8.004, 4.349, -12.16], [-2.005, 3.243, -11.524], [-6.004, 3.242, -11.52], [-2.0, 1.416, -10.002], [-4.001, 5.651, -10.075], [-6.002, 1.415, -10.0], [-8.004, 5.651, -10.076], [-2.001, 2.837, -7.991], [-6.003, 2.838, -7.99], [-8.004, 4.257, -8.019], [-4.001, 4.258, -8.02], [-6.004, 1.415, -6.004], [-2.001, 1.415, -6.004], [-4.002, 0.0, -6.004], [0.0, 0.0, -6.004], [-4.002, 4.245, -4.002], [0.0, 4.245, -4.002], [-2.001, 2.83, -4.002], [-6.004, 2.83, -4.002], [-2.001, 1.415, -2.001], [-6.004, 1.415, -2.001], [0.0, 0.0, -2.001], [-4.002, 0.0, -2.001], [0.0, 4.245, 0.0], [-4.002, 4.245, 0.0], [-6.004, 2.83, 0.0], [-2.001, 2.83, 0.0], [-6.004, 1.415, 2.001], [-2.001, 1.415, 2.001], [-4.002, 0.0, 2.001], [0.0, 0.0, 2.001], [-4.002, 4.245, 4.002], [0.0, 4.245, 4.002], [-2.001, 2.83, 4.002], [-6.004, 2.83, 4.002], [-2.001, 1.415, 6.004], [-6.004, 1.415, 6.004], [0.0, 0.0, 6.004], [-4.002, 0.0, 6.004], [-0.008, 4.23, 8.002], [-4.004, 4.229, 8.0], [-2.006, 2.802, 8.067], [-6.009, 2.81, 8.057], [-4.008, 0.396, 9.515], [-0.014, 0.396, 9.519], [-6.012, 1.506, 10.139], [-2.011, 1.506, 10.167], [-1.606, 3.882, 14.073], [1.066, 0.117, 14.079], [-4.265, 1.994, 14.075], [0.59, 3.608, 15.926], [-2.075, 1.719, 15.928], [-4.741, -0.168, 15.926], [-2.081, 4.558, 16.831], [0.587, 0.785, 16.831], [-4.75, 2.671, 16.828], [-0.686, 2.583, 17.637], [-3.355, 0.697, 17.637], [-6.022, 4.469, 17.635], [-1.459, 0.848, 18.024], [1.209, 2.735, 18.022], [-4.128, 4.62, 18.023], [-0.084, 4.565, 18.908], [-5.421, 0.791, 18.907], [-2.753, 2.677, 18.907], [-5.402, 3.594, 19.825], [-2.734, -0.179, 19.827], [-0.065, 1.708, 19.827], [-4.024, 1.646, 20.736], [-1.356, 3.532, 20.736], [-6.692, -0.241, 20.736], [-2.13, 1.796, 21.106], [0.538, 3.683, 21.106], [-4.798, -0.091, 21.106], [-0.754, -0.148, 22.01], [-6.09, 1.738, 22.01], [-3.422, 3.625, 22.01], [-6.066, 4.534, 22.905], [-3.398, 0.76, 22.905], [-0.729, 2.647, 22.906], [-4.689, 2.586, 23.809], [-2.021, 4.473, 23.809], [0.647, 0.7, 23.809], [-2.795, 2.737, 24.179], [-0.127, 4.624, 24.178], [-5.463, 0.851, 24.178], [-1.418, 0.792, 25.091], [-6.754, 2.678, 25.088], [-4.086, 4.566, 25.09]]}, "structure_relaxed_in_r2scan": {"lattice_angstrom": [[0.0, 5.66, 0.0], [-8.005, 0.0, 0.0], [3.447, -2.022, 47.001]], "species": ["Nb", "Nb", "Nb", "B", "B", "B", "B", "B", "B", "Nb", "Nb", "Nb", "Nb", "Nb", "Nb", "Te", "Te", "Te", "Te", "Te", "Be", "Be", "Te", "Be", "Te", "Be", "Be", "Be", "Te", "Te", "Te", "Te", "Be", "Be", "Te", "Te", "Be", "Be", "Te", "Te", "Be", "Be", "Te", "Te", "Be", "Be", "Te", "Te", "Be", "Be", "Te", "Te", "Be", "Be", "Te", "Te", "Be", "Be", "Te", "Te", "Be", "Be", "Be", "Be", "Te", "Te", "Te", "Te", "Te", "Nb", "Nb", "Nb", "Nb", "Nb", "Nb", "B", "B", "B", "B", "B", "B", "Nb", "Nb", "Nb", "Nb", "Nb", "Nb", "B", "B", "B", "B", "B", "B", "Nb", "Nb", "Nb", "Nb", "Nb", "Nb", "B", "B", "B", "B", "B", "B", "Nb", "Nb", "Nb"], "cartesian_positions_angstrom": [[-4.865, -0.032, -21.018], [0.471, 3.741, -21.018], [-2.197, 1.855, -21.018], [-0.818, 5.574, -20.133], [-6.155, 1.8, -20.133], [-3.486, 3.687, -20.134], [-6.931, 0.057, -19.749], [-1.594, 3.831, -19.749], [-4.263, 1.943, -19.75], [-5.548, 3.769, -18.939], [-2.88, -0.004, -18.937], [-0.212, 1.882, -18.937], [-0.201, 4.698, -18.018], [-5.538, 0.924, -18.017], [-2.871, 2.811, -18.019], [-6.04, 4.454, -16.189], [-3.371, 0.684, -16.188], [-0.708, 2.573, -16.187], [-4.004, 4.34, -12.16], [-8.007, 4.349, -12.162], [-2.001, 3.224, -11.536], [-6.007, 3.225, -11.534], [-2.002, 1.41, -10.003], [-4.002, 5.648, -10.073], [-6.003, 1.41, -10.003], [-8.004, 5.65, -10.072], [-2.001, 2.834, -7.992], [-6.003, 2.834, -7.992], [-8.004, 4.257, -8.021], [-4.002, 4.257, -8.021], [-6.004, 1.415, -6.004], [-2.001, 1.415, -6.004], [-4.002, 0.0, -6.004], [0.0, 0.0, -6.004], [-4.002, 4.245, -4.002], [0.0, 4.245, -4.002], [-2.001, 2.83, -4.002], [-6.004, 2.83, -4.002], [-2.001, 1.415, -2.001], [-6.004, 1.415, -2.001], [0.0, 0.0, -2.001], [-4.002, 0.0, -2.001], [0.0, 4.245, 0.0], [-4.002, 4.245, 0.0], [-6.004, 2.83, 0.0], [-2.001, 2.83, 0.0], [-6.004, 1.415, 2.001], [-2.001, 1.415, 2.001], [-4.002, 0.0, 2.001], [0.0, 0.0, 2.001], [-4.002, 4.245, 4.002], [0.0, 4.245, 4.002], [-2.001, 2.83, 4.002], [-6.004, 2.83, 4.002], [-2.001, 1.415, 6.004], [-6.004, 1.415, 6.004], [0.0, 0.0, 6.004], [-4.002, 0.0, 6.004], [-0.001, 4.227, 8.001], [-4.002, 4.228, 8.001], [-2.001, 2.803, 8.062], [-6.003, 2.807, 8.053], [-4.004, 0.383, 9.531], [-0.003, 0.382, 9.531], [-6.006, 1.508, 10.14], [-2.003, 1.502, 10.158], [-1.57, 3.847, 14.085], [1.092, 0.076, 14.09], [-4.236, 1.965, 14.088], [0.593, 3.61, 15.92], [-2.074, 1.723, 15.919], [-4.743, -0.163, 15.918], [-2.066, 4.538, 16.835], [0.603, 0.765, 16.837], [-4.734, 2.652, 16.836], [-0.682, 2.589, 17.649], [-3.35, 0.702, 17.648], [-6.018, 4.477, 17.649], [-1.458, 0.845, 18.033], [1.21, 2.732, 18.034], [-4.126, 4.619, 18.032], [-0.078, 4.564, 18.918], [-5.415, 0.791, 18.918], [-2.746, 2.678, 18.918], [-5.41, 3.605, 19.849], [-2.742, -0.169, 19.848], [-0.074, 1.718, 19.849], [-4.026, 1.648, 20.727], [-1.358, 3.534, 20.727], [-6.694, -0.239, 20.727], [-2.134, 1.805, 21.11], [0.534, 3.692, 21.11], [-4.802, -0.082, 21.11], [-0.753, -0.154, 21.983], [-6.09, 1.733, 21.983], [-3.422, 3.62, 21.983], [-6.078, 4.549, 22.918], [-3.41, 0.776, 22.918], [-0.742, 2.662, 22.918], [-4.697, 2.59, 23.791], [-2.029, 4.477, 23.791], [0.639, 0.704, 23.791], [-2.805, 2.748, 24.174], [-0.137, 4.635, 24.174], [-5.473, 0.862, 24.174], [-1.422, 0.791, 25.049], [-6.758, 2.678, 25.051], [-4.09, 4.565, 25.051]]}}, {"contact_face": "(010)", "contact_strains_percent": [-0.9, -2.7], "area_angstrom2": 90.6, "formula": "B54Be51Nb54Te57", "electron_barrier_eV": 1.85, "hole_barrier_eV": 0.56, "interface_energy_J_per_m2": 1.6, "rough_electron_barriers_at_the_semiconductors_upper_and_lower_faces_from_the_field_in_its_middle_eV": [2.0, 1.7], "k_mesh": [4, 4, 1], "largest_force_eV_per_angstrom": 0.096, "relaxation_settled": true, "thickest_mixed_layer_angstrom": 0.0, "contact_atoms": 108, "contact_atoms_over_3.6_angstrom_from_the_semiconductors": 72, "structure_from_the_learned_potential": {"lattice_angstrom": [[8.005, 5.66, 0.0], [-8.005, 5.66, 0.0], [-2.993, -1.7, 41.938]], "species": ["Nb", "Nb", "Nb", "Nb", "Nb", "Nb", "Nb", "Nb", "Nb", "B", "B", "B", "B", "B", "B", "B", "B", "B", "B", "B", "B", "B", "B", "B", "B", "B", "B", "Nb", "Nb", "Nb", "Nb", "Nb", "Nb", "Nb", "Nb", "Nb", "Be", "Be", "Te", "Te", "Te", "Te", "Te", "Te", "Te", "Te", "Be", "Be", "Be", "Be", "Te", "Te", "Te", "Be", "Te", "Be", "Te", "Be", "Be", "Be", "Be", "Be", "Be", "Te", "Te", "Te", "Te", "Te", "Te", "Te", "Te", "Be", "Be", "Be", "Be", "Te", "Te", "Te", "Te", "Be", "Be", "Be", "Be", "Te", "Te", "Te", "Te", "Be", "Be", "Be", "Be", "Te", "Te", "Te", "Te", "Be", "Be", "Be", "Be", "Te", "Te", "Te", "Te", "Be", "Be", "Be", "Be", "Te", "Te", "Te", "Te", "Be", "Be", "Be", "Be", "Te", "Te", "Te", "Te", "Be", "Be", "Be", "Be", "Te", "Te", "Te", "Te", "Be", "Be", "Be", "Be", "Be", "Be", "Be", "Be", "Te", "Te", "Te", "Te", "Te", "Te", "Te", "Te", "Be", "Nb", "Nb", "Nb", "Nb", "Nb", "Nb", "Nb", "Nb", "Nb", "B", "B", "B", "B", "B", "B", "B", "B", "B", "B", "B", "B", "B", "B", "B", "B", "B", "B", "Nb", "Nb", "Nb", "Nb", "Nb", "Nb", "Nb", "Nb", "Nb", "Nb", "Nb", "Nb", "Nb", "Nb", "Nb", "Nb", "Nb", "Nb", "B", "B", "B", "B", "B", "B", "B", "B", "B", "B", "B", "B", "B", "B", "B", "B", "B", "B", "Nb", "Nb", "Nb", "Nb", "Nb", "Nb", "Nb", "Nb", "Nb"], "cartesian_positions_angstrom": [[-4.341, 8.212, -18.863], [0.098, 7.581, -18.849], [-0.786, 3.178, -18.849], [4.548, 6.946, -18.845], [-7.027, 6.305, -18.845], [1.876, 5.068, -18.837], [-2.577, 5.681, -18.827], [-5.22, 3.804, -18.819], [-1.673, 10.098, -18.806], [1.428, 2.86, -18.093], [-0.342, 5.38, -18.06], [-2.131, 7.892, -18.056], [-4.781, 5.993, -18.054], [2.324, 7.264, -18.044], [4.096, 4.749, -18.045], [6.784, 6.628, -18.031], [0.544, 9.783, -18.023], [-3.006, 3.495, -18.018], [-5.68, 7.255, -17.212], [-1.246, 6.627, -17.178], [-2.101, 2.232, -17.177], [1.436, 8.52, -17.174], [3.193, 6.004, -17.153], [0.551, 4.129, -17.106], [-3.016, 9.155, -17.095], [-0.345, 11.034, -17.027], [-3.882, 4.747, -17.005], [2.751, 3.743, -16.282], [0.147, 1.929, -16.259], [-3.491, 6.975, -16.247], [0.942, 6.367, -16.237], [-1.647, 4.438, -16.231], [-6.11, 5.102, -16.232], [3.716, 8.174, -16.228], [-0.783, 8.782, -16.222], [5.417, 5.718, -16.22], [-0.401, 10.995, -14.974], [-3.864, 4.774, -14.932], [1.57, 8.577, -14.413], [-1.907, 2.21, -14.301], [3.258, 5.596, -14.31], [2.292, 1.722, -14.258], [-1.568, 6.876, -14.166], [-3.962, 4.375, -12.17], [-0.156, 10.157, -12.038], [0.114, 4.259, -12.014], [-1.866, 8.435, -11.914], [1.911, 8.858, -11.911], [-1.932, 3.001, -11.864], [1.996, 2.795, -11.825], [4.071, 4.015, -11.844], [2.007, 7.136, -10.125], [5.961, 7.124, -9.999], [-3.979, 5.666, -10.052], [-1.938, 7.018, -9.981], [4.002, 5.668, -10.022], [-6.018, 7.0, -9.948], [0.074, 5.607, -10.017], [-0.081, 11.364, -9.945], [2.008, 8.484, -8.038], [-2.005, 8.486, -7.999], [2.005, 2.828, -7.99], [-2.006, 2.856, -7.987], [-4.0, 4.253, -8.027], [3.998, 4.256, -8.004], [-0.012, 9.893, -8.0], [0.02, 4.244, -7.989], [2.001, 7.075, -6.004], [-2.001, 7.075, -6.004], [-2.001, 1.415, -6.004], [2.001, 1.415, -6.004], [-4.002, 5.66, -6.004], [-8.005, 5.66, -6.004], [0.0, 5.66, -6.004], [4.002, 5.66, -6.004], [-4.002, 4.245, -4.002], [0.0, 9.905, -4.002], [0.0, 4.245, -4.002], [4.002, 4.245, -4.002], [-2.001, 8.49, -4.002], [2.001, 2.83, -4.002], [2.001, 8.49, -4.002], [-2.001, 2.83, -4.002], [-2.001, 7.075, -2.001], [2.001, 1.415, -2.001], [2.001, 7.075, -2.001], [-2.001, 1.415, -2.001], [0.0, 0.0, -2.001], [4.002, 5.66, -2.001], [-4.002, 5.66, -2.001], [0.0, 5.66, -2.001], [0.0, 9.905, 0.0], [4.002, 4.245, 0.0], [-4.002, 4.245, 0.0], [0.0, 4.245, 0.0], [2.001, 2.83, 0.0], [-2.001, 2.83, 0.0], [-2.001, 8.49, 0.0], [2.001, 8.49, 0.0], [2.001, 1.415, 2.001], [-2.001, 1.415, 2.001], [-2.001, 7.075, 2.001], [2.001, 7.075, 2.001], [4.002, 5.66, 2.001], [0.0, 5.66, 2.001], [-8.005, 5.66, 2.001], [-4.002, 5.66, 2.001], [4.002, 4.245, 4.002], [0.0, 4.245, 4.002], [0.0, 9.905, 4.002], [-4.002, 4.245, 4.002], [-2.001, 2.83, 4.002], [2.001, 8.49, 4.002], [2.001, 2.83, 4.002], [-2.001, 8.49, 4.002], [-2.001, 1.415, 6.004], [2.001, 7.075, 6.004], [2.001, 1.415, 6.004], [-2.001, 7.075, 6.004], [0.0, 5.66, 6.004], [-4.002, 5.66, 6.004], [4.002, 5.66, 6.004], [0.0, 0.0, 6.004], [0.021, 9.881, 7.942], [-3.976, 4.202, 7.998], [3.949, 4.268, 7.996], [-0.014, 4.256, 8.08], [-2.044, 8.563, 7.931], [2.004, 8.476, 7.982], [1.974, 2.803, 8.088], [-1.954, 2.788, 8.104], [-4.008, 6.005, 9.545], [-0.077, 5.994, 9.805], [0.1, 11.271, 9.878], [3.924, 5.783, 9.888], [-2.098, 7.321, 9.957], [1.986, 7.234, 10.016], [6.096, 6.921, 10.149], [-6.006, 7.099, 10.17], [0.192, 10.017, 12.228], [3.744, 4.881, 12.281], [-3.56, 3.681, 12.29], [-0.388, 5.53, 12.332], [6.464, 6.889, 12.92], [-2.845, 5.828, 14.195], [-1.146, 3.414, 14.196], [5.99, 4.601, 14.205], [0.659, 0.817, 14.223], [4.185, 7.12, 14.227], [-0.223, 7.776, 14.231], [2.406, 9.658, 14.229], [3.366, 2.766, 14.259], [1.607, 5.247, 14.265], [6.434, 6.826, 14.971], [-5.104, 6.193, 15.029], [1.116, 3.046, 15.042], [-2.444, 8.066, 15.051], [1.988, 7.454, 15.084], [-3.345, 3.674, 15.162], [0.206, 9.965, 15.162], [-0.666, 5.568, 15.175], [3.793, 4.933, 15.185], [2.002, 1.788, 15.996], [-2.447, 2.414, 15.999], [-4.228, 4.939, 16.008], [7.318, 5.572, 16.009], [-1.563, 6.82, 16.032], [0.225, 4.3, 16.03], [1.106, 8.71, 16.045], [4.683, 3.671, 16.049], [2.891, 6.197, 16.067], [-0.233, 2.103, 16.774], [-3.779, 7.125, 16.79], [5.128, 5.89, 16.81], [-6.445, 5.256, 16.811], [3.33, 8.4, 16.82], [-1.119, 9.015, 16.821], [0.665, 6.509, 16.825], [2.439, 3.978, 16.822], [-2.008, 4.617, 16.828], [1.999, 1.79, 18.664], [7.338, 5.565, 18.67], [4.666, 3.674, 18.675], [0.221, 4.303, 18.675], [-2.448, 2.42, 18.675], [2.89, 6.19, 18.679], [-1.558, 6.82, 18.68], [-4.228, 4.936, 18.676], [1.108, 8.71, 18.68], [-0.224, 2.105, 19.449], [5.112, 5.876, 19.454], [2.445, 3.989, 19.458], [-2.003, 4.62, 19.46], [3.333, 8.394, 19.457], [0.665, 6.506, 19.46], [-3.783, 7.136, 19.455], [-6.451, 5.249, 19.454], [-1.114, 9.022, 19.457], [0.665, 0.848, 20.451], [6.002, 4.62, 20.456], [3.333, 2.732, 20.459], [-1.113, 3.362, 20.458], [4.223, 7.135, 20.458], [1.555, 5.248, 20.46], [-2.893, 5.879, 20.458], [2.444, 9.652, 20.46], [-0.224, 7.764, 20.463], [6.447, 6.82, 21.233], [3.778, 4.933, 21.241], [1.111, 3.047, 21.239], [-3.341, 3.678, 21.239], [2.0, 7.45, 21.242], [-0.668, 5.565, 21.241], [-5.117, 6.194, 21.237], [0.218, 9.965, 21.238], [-2.447, 8.079, 21.241]]}, "structure_relaxed_in_r2scan": {"lattice_angstrom": [[8.005, 5.66, 0.0], [-8.005, 5.66, 0.0], [-3.007, -1.708, 41.931]], "species": ["Nb", "Nb", "Nb", "Nb", "Nb", "Nb", "Nb", "Nb", "Nb", "B", "B", "B", "B", "B", "B", "B", "B", "B", "B", "B", "B", "B", "B", "B", "B", "B", "B", "Nb", "Nb", "Nb", "Nb", "Nb", "Nb", "Nb", "Nb", "Nb", "Be", "Be", "Te", "Te", "Te", "Te", "Te", "Te", "Te", "Te", "Be", "Be", "Be", "Be", "Te", "Te", "Te", "Be", "Te", "Be", "Te", "Be", "Be", "Be", "Be", "Be", "Be", "Te", "Te", "Te", "Te", "Te", "Te", "Te", "Te", "Be", "Be", "Be", "Be", "Te", "Te", "Te", "Te", "Be", "Be", "Be", "Be", "Te", "Te", "Te", "Te", "Be", "Be", "Be", "Be", "Te", "Te", "Te", "Te", "Be", "Be", "Be", "Be", "Te", "Te", "Te", "Te", "Be", "Be", "Be", "Be", "Te", "Te", "Te", "Te", "Be", "Be", "Be", "Be", "Te", "Te", "Te", "Te", "Be", "Be", "Be", "Be", "Te", "Te", "Te", "Te", "Be", "Be", "Be", "Be", "Be", "Be", "Be", "Be", "Te", "Te", "Te", "Te", "Te", "Te", "Te", "Te", "Be", "Nb", "Nb", "Nb", "Nb", "Nb", "Nb", "Nb", "Nb", "Nb", "B", "B", "B", "B", "B", "B", "B", "B", "B", "B", "B", "B", "B", "B", "B", "B", "B", "B", "Nb", "Nb", "Nb", "Nb", "Nb", "Nb", "Nb", "Nb", "Nb", "Nb", "Nb", "Nb", "Nb", "Nb", "Nb", "Nb", "Nb", "Nb", "B", "B", "B", "B", "B", "B", "B", "B", "B", "B", "B", "B", "B", "B", "B", "B", "B", "B", "Nb", "Nb", "Nb", "Nb", "Nb", "Nb", "Nb", "Nb", "Nb"], "cartesian_positions_angstrom": [[-4.325, 8.217, -18.868], [0.112, 7.581, -18.853], [-0.771, 3.191, -18.853], [4.561, 6.947, -18.853], [-7.014, 6.305, -18.85], [1.89, 5.068, -18.848], [-2.562, 5.687, -18.83], [-5.204, 3.816, -18.845], [-1.661, 10.1, -18.806], [1.443, 2.862, -18.086], [-0.323, 5.383, -18.038], [-2.116, 7.891, -18.036], [-4.768, 6.001, -18.056], [2.339, 7.269, -18.059], [4.11, 4.75, -18.033], [6.794, 6.637, -18.034], [0.559, 9.782, -18.03], [-2.993, 3.504, -18.032], [-5.672, 7.26, -17.197], [-1.22, 6.628, -17.139], [-2.092, 2.244, -17.176], [1.46, 8.528, -17.186], [3.213, 6.01, -17.152], [0.572, 4.124, -17.086], [-3.006, 9.154, -17.086], [-0.336, 11.041, -17.027], [-3.877, 4.753, -17.052], [2.751, 3.766, -16.273], [0.155, 1.927, -16.251], [-3.479, 6.972, -16.231], [1.032, 6.34, -16.238], [-1.67, 4.455, -16.235], [-6.102, 5.097, -16.245], [3.711, 8.195, -16.254], [-0.769, 8.786, -16.217], [5.432, 5.731, -16.216], [-0.418, 10.957, -14.902], [-3.87, 4.762, -14.847], [1.558, 8.534, -14.435], [-1.916, 2.217, -14.319], [3.271, 5.576, -14.27], [2.281, 1.726, -14.285], [-1.655, 6.943, -14.1], [-3.988, 4.365, -12.156], [-0.167, 10.156, -12.035], [0.093, 4.254, -12.02], [-1.896, 8.424, -11.956], [1.884, 8.842, -11.92], [-1.957, 2.998, -11.865], [1.969, 2.783, -11.816], [4.033, 4.008, -11.806], [1.985, 7.125, -10.124], [5.954, 7.114, -10.0], [-3.98, 5.672, -10.032], [-1.949, 7.025, -9.985], [3.983, 5.672, -10.003], [-6.027, 6.991, -9.939], [0.051, 5.604, -10.013], [-0.083, 11.353, -9.938], [2.001, 8.48, -8.039], [-2.006, 8.481, -8.001], [2.002, 2.825, -7.986], [-2.01, 2.85, -7.989], [-4.005, 4.248, -8.025], [3.993, 4.252, -7.998], [-0.017, 9.89, -7.996], [0.016, 4.24, -7.99], [2.001, 7.075, -6.004], [-2.001, 7.075, -6.004], [-2.001, 1.415, -6.004], [2.001, 1.415, -6.004], [-4.002, 5.66, -6.004], [-8.005, 5.66, -6.004], [0.0, 5.66, -6.004], [4.002, 5.66, -6.004], [-4.002, 4.245, -4.002], [0.0, 9.905, -4.002], [0.0, 4.245, -4.002], [4.002, 4.245, -4.002], [-2.001, 8.49, -4.002], [2.001, 2.83, -4.002], [2.001, 8.49, -4.002], [-2.001, 2.83, -4.002], [-2.001, 7.075, -2.001], [2.001, 1.415, -2.001], [2.001, 7.075, -2.001], [-2.001, 1.415, -2.001], [0.0, 0.0, -2.001], [4.002, 5.66, -2.001], [-4.002, 5.66, -2.001], [0.0, 5.66, -2.001], [0.0, 9.905, 0.0], [4.002, 4.245, 0.0], [-4.002, 4.245, 0.0], [0.0, 4.245, 0.0], [2.001, 2.83, 0.0], [-2.001, 2.83, 0.0], [-2.001, 8.49, 0.0], [2.001, 8.49, 0.0], [2.001, 1.415, 2.001], [-2.001, 1.415, 2.001], [-2.001, 7.075, 2.001], [2.001, 7.075, 2.001], [4.002, 5.66, 2.001], [0.0, 5.66, 2.001], [-8.005, 5.66, 2.001], [-4.002, 5.66, 2.001], [4.002, 4.245, 4.002], [0.0, 4.245, 4.002], [0.0, 9.905, 4.002], [-4.002, 4.245, 4.002], [-2.001, 2.83, 4.002], [2.001, 8.49, 4.002], [2.001, 2.83, 4.002], [-2.001, 8.49, 4.002], [-2.001, 1.415, 6.004], [2.001, 7.075, 6.004], [2.001, 1.415, 6.004], [-2.001, 7.075, 6.004], [0.0, 5.66, 6.004], [-4.002, 5.66, 6.004], [4.002, 5.66, 6.004], [0.0, 0.0, 6.004], [0.016, 9.883, 7.954], [-3.98, 4.205, 7.998], [3.956, 4.269, 8.001], [-0.011, 4.255, 8.071], [-2.043, 8.56, 7.932], [2.001, 8.479, 7.972], [1.981, 2.807, 8.082], [-1.955, 2.799, 8.082], [-4.019, 6.012, 9.54], [-0.082, 5.982, 9.804], [0.104, 11.272, 9.899], [3.931, 5.782, 9.899], [-2.107, 7.318, 9.966], [1.988, 7.23, 10.0], [6.098, 6.932, 10.146], [-6.011, 7.108, 10.19], [0.211, 9.971, 12.238], [3.758, 4.877, 12.301], [-3.578, 3.64, 12.264], [-0.388, 5.515, 12.299], [6.494, 6.927, 12.827], [-2.843, 5.798, 14.127], [-1.146, 3.407, 14.203], [5.992, 4.596, 14.206], [0.638, 0.8, 14.22], [4.186, 7.117, 14.222], [-0.214, 7.756, 14.191], [2.418, 9.664, 14.197], [3.384, 2.763, 14.271], [1.589, 5.248, 14.238], [6.425, 6.809, 14.991], [-5.104, 6.184, 15.014], [1.121, 3.046, 15.025], [-2.43, 8.067, 15.035], [1.989, 7.446, 15.061], [-3.341, 3.675, 15.148], [0.209, 9.955, 15.142], [-0.665, 5.564, 15.156], [3.792, 4.93, 15.17], [2.007, 1.78, 15.973], [-2.453, 2.405, 15.985], [-4.221, 4.936, 15.988], [7.321, 5.56, 15.994], [-1.559, 6.815, 15.997], [0.231, 4.294, 16.015], [1.104, 8.7, 16.013], [4.685, 3.664, 16.035], [2.889, 6.192, 16.048], [-0.232, 2.093, 16.768], [-3.776, 7.117, 16.783], [5.125, 5.886, 16.817], [-6.442, 5.253, 16.809], [3.325, 8.394, 16.814], [-1.115, 9.002, 16.822], [0.668, 6.506, 16.82], [2.445, 3.971, 16.825], [-2.002, 4.612, 16.826], [2.001, 1.788, 18.657], [7.335, 5.559, 18.666], [4.669, 3.669, 18.669], [0.22, 4.298, 18.674], [-2.446, 2.414, 18.676], [2.89, 6.188, 18.673], [-1.559, 6.818, 18.679], [-4.227, 4.932, 18.677], [1.109, 8.706, 18.677], [-0.223, 2.101, 19.442], [5.113, 5.871, 19.443], [2.446, 3.987, 19.445], [-2.004, 4.614, 19.446], [3.335, 8.392, 19.448], [0.666, 6.5, 19.447], [-3.785, 7.133, 19.442], [-6.45, 5.247, 19.441], [-1.114, 9.019, 19.446], [0.666, 0.843, 20.441], [6.001, 4.617, 20.451], [3.334, 2.726, 20.448], [-1.111, 3.357, 20.451], [4.223, 7.131, 20.454], [1.557, 5.243, 20.455], [-2.893, 5.874, 20.451], [2.444, 9.65, 20.455], [-0.224, 7.759, 20.457], [6.448, 6.816, 21.222], [3.78, 4.928, 21.228], [1.111, 3.04, 21.223], [-3.34, 3.67, 21.227], [2.001, 7.446, 21.223], [-0.668, 5.559, 21.223], [-5.116, 6.191, 21.223], [0.221, 9.964, 21.224], [-2.451, 8.073, 21.227]]}}, {"contact_face": "(010)", "contact_strains_percent": [5.1, 3.2], "area_angstrom2": 68.0, "formula": "B36Be38Nb36Te45", "electron_barrier_eV": 1.51, "hole_barrier_eV": 0.9, "interface_energy_J_per_m2": 1.62, "rough_electron_barriers_at_the_semiconductors_upper_and_lower_faces_from_the_field_in_its_middle_eV": [1.43, 1.59], "k_mesh": [4, 4, 1], "largest_force_eV_per_angstrom": 0.093, "relaxation_settled": true, "thickest_mixed_layer_angstrom": 0.0, "contact_atoms": 72, "contact_atoms_over_3.6_angstrom_from_the_semiconductors": 47, "structure_from_the_learned_potential": {"lattice_angstrom": [[4.002, 5.66, 0.0], [-8.005, 5.66, 0.0], [0.186, -2.26, 44.476]], "species": ["Nb", "Nb", "Nb", "Nb", "Nb", "Nb", "B", "B", "B", "B", "B", "B", "B", "B", "B", "B", "B", "B", "Nb", "Nb", "Nb", "Nb", "Nb", "Nb", "Be", "Te", "Te", "Te", "Te", "Te", "Te", "Te", "Be", "Be", "Be", "Be", "Be", "Be", "Te", "Te", "Te", "Te", "Te", "Te", "Be", "Be", "Be", "Te", "Te", "Te", "Be", "Be", "Be", "Te", "Te", "Te", "Be", "Be", "Be", "Te", "Te", "Te", "Be", "Be", "Be", "Te", "Te", "Te", "Be", "Be", "Be", "Te", "Te", "Te", "Be", "Be", "Be", "Te", "Te", "Te", "Be", "Be", "Be", "Te", "Te", "Te", "Be", "Be", "Be", "Be", "Be", "Te", "Te", "Te", "Be", "Be", "Be", "Be", "Te", "Te", "Te", "Te", "Te", "Te", "Te", "Te", "Be", "Nb", "Nb", "Nb", "Nb", "Nb", "Nb", "B", "B", "B", "B", "B", "B", "B", "B", "B", "B", "B", "B", "Nb", "Nb", "Nb", "Nb", "Nb", "Nb", "Nb", "Nb", "Nb", "Nb", "Nb", "Nb", "B", "B", "B", "B", "B", "B", "B", "B", "B", "B", "B", "B", "Nb", "Nb", "Nb", "Nb", "Nb", "Nb"], "cartesian_positions_angstrom": [[-6.961, 8.732, -17.898], [-4.972, 11.545, -17.897], [-4.283, 6.832, -17.828], [-1.627, 4.957, -17.832], [0.365, 7.775, -17.832], [-2.287, 9.655, -17.826], [2.708, 8.248, -17.185], [-2.625, 12.019, -17.18], [-4.635, 9.197, -17.132], [0.713, 5.414, -17.123], [0.044, 10.132, -17.098], [-1.961, 7.305, -17.069], [-3.952, 12.96, -16.324], [-0.611, 6.35, -16.207], [-3.306, 8.258, -16.196], [-5.972, 10.142, -16.177], [1.4, 9.176, -16.158], [-1.307, 11.09, -16.14], [-3.641, 10.704, -15.44], [-5.723, 7.758, -15.443], [-0.274, 3.888, -15.443], [1.823, 6.855, -15.445], [-2.989, 5.84, -15.31], [-0.918, 8.765, -15.31], [-1.392, 11.15, -14.237], [-0.457, 6.235, -13.778], [-3.466, 8.363, -13.763], [-3.992, 12.984, -13.551], [0.126, 10.078, -12.922], [-6.0, 7.168, -10.147], [1.996, 7.157, -10.146], [-1.997, 7.165, -10.139], [0.003, 0.389, -9.527], [-0.002, 6.042, -9.514], [-4.006, 5.991, -9.619], [-5.999, 8.463, -8.054], [-2.009, 2.804, -8.053], [-1.996, 8.47, -8.049], [-3.999, 9.89, -8.004], [-0.0, 4.222, -7.998], [-4.0, 4.236, -8.013], [-2.001, 7.075, -6.004], [-6.004, 7.075, -6.004], [-2.001, 1.415, -6.004], [-4.002, 5.66, -6.004], [-8.005, 5.66, -6.004], [0.0, 5.66, -6.004], [-4.002, 4.245, -4.002], [-4.002, 9.905, -4.002], [0.0, 4.245, -4.002], [-2.001, 8.49, -4.002], [-6.004, 8.49, -4.002], [-2.001, 2.83, -4.002], [-2.001, 7.075, -2.001], [-6.004, 7.075, -2.001], [-2.001, 1.415, -2.001], [-4.002, 5.66, -2.001], [-8.005, 5.66, -2.001], [0.0, 5.66, -2.001], [-4.002, 4.245, 0.0], [-4.002, 9.905, 0.0], [0.0, 4.245, 0.0], [-2.001, 8.49, 0.0], [-6.004, 8.49, 0.0], [-2.001, 2.83, 0.0], [-2.001, 7.075, 2.001], [-6.004, 7.075, 2.001], [-2.001, 1.415, 2.001], [-4.002, 5.66, 2.001], [-8.005, 5.66, 2.001], [0.0, 5.66, 2.001], [-4.002, 4.245, 4.002], [-4.002, 9.905, 4.002], [0.0, 4.245, 4.002], [-2.001, 8.49, 4.002], [-6.004, 8.49, 4.002], [-2.001, 2.83, 4.002], [-2.001, 7.075, 6.004], [-6.004, 7.075, 6.004], [-2.001, 1.415, 6.004], [-4.002, 5.66, 6.004], [-8.005, 5.66, 6.004], [0.0, 5.66, 6.004], [-0.005, 4.254, 8.013], [-4.006, 9.916, 8.019], [-4.007, 4.258, 8.028], [-2.007, 2.837, 7.987], [-6.008, 8.495, 7.988], [-2.007, 8.498, 7.986], [-0.014, 5.653, 10.053], [-4.012, 11.313, 10.066], [1.99, 7.07, 9.998], [-2.013, 7.074, 9.998], [-6.011, 7.072, 10.007], [-4.013, 5.649, 10.085], [-2.009, 8.892, 11.519], [1.986, 3.237, 11.524], [-2.019, 3.224, 11.521], [-0.021, 4.35, 12.134], [-4.01, 10.004, 12.156], [-4.013, 4.336, 12.185], [-0.141, 1.631, 15.598], [2.003, 4.674, 15.639], [-2.5, 9.799, 16.337], [0.304, 7.819, 16.369], [-1.878, 5.116, 16.393], [0.965, 3.111, 16.955], [-1.381, 2.649, 17.978], [0.612, 5.476, 17.986], [-6.823, 6.459, 18.003], [-4.787, 9.333, 18.01], [-4.154, 4.548, 18.05], [-2.098, 7.459, 18.05], [-4.452, 6.938, 18.772], [0.913, 3.145, 18.807], [2.908, 5.982, 18.817], [-1.768, 5.042, 18.861], [0.23, 7.875, 18.877], [-2.453, 9.771, 18.889], [-3.111, 5.991, 19.744], [-0.438, 4.098, 19.75], [1.569, 6.928, 19.752], [-5.769, 7.869, 19.762], [-3.778, 10.709, 19.775], [-1.106, 8.819, 19.779], [-2.777, 3.631, 20.48], [-0.774, 6.463, 20.48], [-0.104, 1.746, 20.486], [1.893, 4.572, 20.486], [-5.436, 5.512, 20.492], [-3.435, 8.342, 20.493], [-1.102, 8.817, 22.323], [-3.105, 5.988, 22.315], [-3.775, 10.708, 22.324], [-5.774, 7.876, 22.32], [1.56, 6.935, 22.324], [-0.44, 4.105, 22.322], [-3.44, 8.344, 23.035], [-5.439, 5.517, 23.035], [1.892, 4.573, 23.032], [-0.106, 1.746, 23.032], [-0.774, 6.459, 23.044], [-2.773, 3.631, 23.044], [-2.104, 7.4, 24.078], [-4.104, 4.573, 24.078], [-4.775, 9.29, 24.056], [-6.776, 6.461, 24.056], [0.558, 5.518, 24.073], [-1.442, 2.69, 24.073], [-4.438, 6.93, 24.787], [-2.434, 9.758, 24.773], [0.892, 3.161, 24.786], [2.89, 5.993, 24.772], [-1.773, 5.045, 24.806], [0.229, 7.875, 24.798]]}, "structure_relaxed_in_r2scan": {"lattice_angstrom": [[4.002, 5.66, 0.0], [-8.005, 5.66, 0.0], [0.187, -2.269, 44.573]], "species": ["Nb", "Nb", "Nb", "Nb", "Nb", "Nb", "B", "B", "B", "B", "B", "B", "B", "B", "B", "B", "B", "B", "Nb", "Nb", "Nb", "Nb", "Nb", "Nb", "Be", "Te", "Te", "Te", "Te", "Te", "Te", "Te", "Be", "Be", "Be", "Be", "Be", "Be", "Te", "Te", "Te", "Te", "Te", "Te", "Be", "Be", "Be", "Te", "Te", "Te", "Be", "Be", "Be", "Te", "Te", "Te", "Be", "Be", "Be", "Te", "Te", "Te", "Be", "Be", "Be", "Te", "Te", "Te", "Be", "Be", "Be", "Te", "Te", "Te", "Be", "Be", "Be", "Te", "Te", "Te", "Be", "Be", "Be", "Te", "Te", "Te", "Be", "Be", "Be", "Be", "Be", "Te", "Te", "Te", "Be", "Be", "Be", "Be", "Te", "Te", "Te", "Te", "Te", "Te", "Te", "Te", "Be", "Nb", "Nb", "Nb", "Nb", "Nb", "Nb", "B", "B", "B", "B", "B", "B", "B", "B", "B", "B", "B", "B", "Nb", "Nb", "Nb", "Nb", "Nb", "Nb", "Nb", "Nb", "Nb", "Nb", "Nb", "Nb", "B", "B", "B", "B", "B", "B", "B", "B", "B", "B", "B", "B", "Nb", "Nb", "Nb", "Nb", "Nb", "Nb"], "cartesian_positions_angstrom": [[-6.945, 8.754, -17.951], [-4.981, 11.531, -17.95], [-4.291, 6.83, -17.892], [-1.633, 4.95, -17.903], [0.375, 7.79, -17.902], [-2.283, 9.67, -17.892], [2.717, 8.249, -17.222], [-2.63, 12.032, -17.216], [-4.63, 9.2, -17.194], [0.704, 5.428, -17.196], [0.051, 10.135, -17.094], [-1.951, 7.306, -17.176], [-3.958, 12.97, -16.369], [-0.626, 6.367, -16.312], [-3.288, 8.251, -16.295], [-5.986, 10.158, -16.25], [1.411, 9.174, -16.206], [-1.3, 11.09, -16.19], [-3.652, 10.672, -15.48], [-5.692, 7.787, -15.481], [-0.274, 3.952, -15.472], [1.769, 6.842, -15.47], [-2.96, 5.902, -15.317], [-0.964, 8.724, -15.317], [-1.407, 11.17, -14.27], [-0.426, 6.225, -13.702], [-3.519, 8.414, -13.688], [-4.007, 13.002, -13.649], [0.098, 10.108, -12.946], [-6.002, 7.164, -10.122], [1.997, 7.148, -10.12], [-1.994, 7.154, -10.097], [0.004, 0.372, -9.518], [0.0, 6.021, -9.508], [-4.004, 5.968, -9.628], [-6.002, 8.46, -8.045], [-2.012, 2.803, -8.044], [-1.998, 8.469, -8.036], [-4.003, 9.878, -7.986], [-0.003, 4.207, -7.98], [-4.002, 4.225, -8.001], [-2.001, 7.075, -6.004], [-6.004, 7.075, -6.004], [-2.001, 1.415, -6.004], [-4.002, 5.66, -6.004], [-8.005, 5.66, -6.004], [0.0, 5.66, -6.004], [-4.002, 4.245, -4.002], [-4.002, 9.905, -4.002], [0.0, 4.245, -4.002], [-2.001, 8.49, -4.002], [-6.004, 8.49, -4.002], [-2.001, 2.83, -4.002], [-2.001, 7.075, -2.001], [-6.004, 7.075, -2.001], [-2.001, 1.415, -2.001], [-4.002, 5.66, -2.001], [-8.005, 5.66, -2.001], [0.0, 5.66, -2.001], [-4.002, 4.245, 0.0], [-4.002, 9.905, 0.0], [0.0, 4.245, 0.0], [-2.001, 8.49, 0.0], [-6.004, 8.49, 0.0], [-2.001, 2.83, 0.0], [-2.001, 7.075, 2.001], [-6.004, 7.075, 2.001], [-2.001, 1.415, 2.001], [-4.002, 5.66, 2.001], [-8.005, 5.66, 2.001], [0.0, 5.66, 2.001], [-4.002, 4.245, 4.002], [-4.002, 9.905, 4.002], [0.0, 4.245, 4.002], [-2.001, 8.49, 4.002], [-6.004, 8.49, 4.002], [-2.001, 2.83, 4.002], [-2.001, 7.075, 6.004], [-6.004, 7.075, 6.004], [-2.001, 1.415, 6.004], [-4.002, 5.66, 6.004], [-8.005, 5.66, 6.004], [0.0, 5.66, 6.004], [-0.004, 4.252, 8.007], [-4.005, 9.917, 8.011], [-4.002, 4.256, 8.017], [-2.005, 2.831, 7.986], [-6.006, 8.494, 7.985], [-2.005, 8.496, 7.984], [-0.004, 5.644, 10.042], [-4.005, 11.308, 10.047], [1.997, 7.06, 9.988], [-2.006, 7.052, 9.977], [-6.006, 7.059, 9.988], [-4.008, 5.64, 10.066], [-2.002, 8.862, 11.514], [1.993, 3.213, 11.521], [-2.009, 3.21, 11.524], [-0.01, 4.344, 12.12], [-4.0, 9.992, 12.119], [-4.011, 4.328, 12.156], [-0.12, 1.62, 15.603], [2.014, 4.642, 15.636], [-2.508, 9.811, 16.267], [0.342, 7.792, 16.358], [-1.909, 5.139, 16.298], [0.954, 3.115, 16.946], [-1.395, 2.705, 17.956], [0.553, 5.467, 17.961], [-6.817, 6.428, 17.985], [-4.755, 9.334, 17.99], [-4.155, 4.522, 18.056], [-2.078, 7.463, 18.057], [-4.463, 6.945, 18.794], [0.914, 3.141, 18.828], [2.926, 5.968, 18.814], [-1.766, 5.037, 18.937], [0.224, 7.877, 18.948], [-2.44, 9.76, 18.959], [-3.115, 5.991, 19.766], [-0.449, 4.106, 19.798], [1.581, 6.917, 19.743], [-5.754, 7.857, 19.776], [-3.769, 10.702, 19.787], [-1.103, 8.815, 19.829], [-2.784, 3.606, 20.528], [-0.756, 6.475, 20.527], [-0.105, 1.736, 20.495], [1.901, 4.573, 20.495], [-5.424, 5.522, 20.523], [-3.442, 8.327, 20.524], [-1.099, 8.812, 22.374], [-3.098, 5.98, 22.37], [-3.773, 10.702, 22.351], [-5.773, 7.871, 22.345], [1.565, 6.928, 22.36], [-0.439, 4.1, 22.364], [-3.438, 8.343, 23.069], [-5.439, 5.513, 23.069], [1.9, 4.562, 23.055], [-0.096, 1.741, 23.055], [-0.766, 6.458, 23.076], [-2.771, 3.622, 23.076], [-2.103, 7.401, 24.116], [-4.106, 4.568, 24.116], [-4.774, 9.284, 24.09], [-6.772, 6.458, 24.09], [0.562, 5.516, 24.105], [-1.44, 2.684, 24.105], [-4.439, 6.928, 24.808], [-2.431, 9.754, 24.813], [0.892, 3.159, 24.807], [2.897, 5.986, 24.794], [-1.768, 5.04, 24.816], [0.23, 7.872, 24.833]]}}], "notes_on_the_results": {"notes": ["in cells 1, 2 and 3 the two interfaces together are rich in the semiconductor's anions, as the search could choose among a face's endings and add atoms; a real contact with fewer to draw on could have another barrier", "the search could add or remove atoms at the chemical potentials given, as if from a reservoir, and the interface energy includes what that gained; had the two crystals been their only source, with pure elements left over, the same cells would give 2.31 J/m², or less if those elements reacted in turn"]}, "run_times": ["structure search with the learned potential PET-MAD, 8 runs (108 to 219 atoms): 522 to 1,143 s each on 16 vCPUs (AMD EPYC, Intel Xeon).", "r²SCAN relaxation in our DFT code, 3 runs (108 to 216 atoms): 173 to 466 s each on 16 vCPUs (AMD EPYC, Intel Xeon).", "r²SCAN single point in our DFT code (108 atoms): 620 s on 16 vCPUs (Intel Xeon).", "r²SCAN single point in our DFT code (216 atoms): 269 s on 60 vCPUs (AMD EPYC).", "r²SCAN single point in our DFT code (155 atoms): 573 s on 16 vCPUs (Intel Xeon)."]}